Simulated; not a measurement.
{"formula": "Li2YUF8", "space_group": "I-4", "property": "magnetic ground state among collinear orders", "method": {"name": "r²SCAN+U (U = 1 eV on uranium)", "program": "dft", "known_error": "On oxides and halides of Ce and uranium we have tested it on only two measured magnets, which are too few to give its error."}, "notes": ["The moments are spins alone, and a site's is that within a sphere whose radius is about 0.4 of its atom's shortest bond.", "The values with spin–orbit coupling rest on a further run, with no atom moved and the spins started along c. All the others leave it out. A small change in an actinide's spin doesn't show that the coupling matters little.", "The moments on uranium are the spins alone, without the orbital moment, which opposes the spin and is usually as large or larger. The real moments on uranium, and their order, may be quite different, or they may vanish.", "In our tests on UO₂, CeO₂ and CeF₃, the gap in r²SCAN+U was about 1 to 3 eV too narrow (against the measured gaps in Chen and Kaltsoyannis, J. Phys. Chem. C 126, 11426, 2022; Lukens et al., Chemical Science, 2023; and Itoh et al., Journal of Luminescence, 2009).", "With spin–orbit coupling a gap in r²SCAN+U is usually too narrow, so it needn't be nearer the real one than the gap without."], "caution": "Some of these results are doubtful; see the notes after them.", "structure": {"cell": {"a": 5.241, "c": 11.182}, "sites": [["Li", "2a", 0, 0, 0], ["Li", "2c", 0, 0.5, 0.25], ["Y", "2b", 0, 0, 0.5], ["U", "2d", 0, 0.5, 0.75], ["F", "8g", 0.146, 0.2237, 0.336], ["F", "8g", 0.1697, 0.7238, 0.9248]], "relaxed_in": "r²SCAN+U (U = 1 eV on uranium)", "starting_structure": "a calculated one from the Alexandria database"}, "values": {"magnetic_order": "ferromagnetic", "kind_of_order_is_decided_in_this_method": false, "net_moment_μB_per_formula_unit": 3.0, "magnetisation_T": 0.23, "site_moments_μB": {"U": 2.53}, "with_spin_orbit": {"sizes_of_spin_moments_μB": {"U": 2.43}, "net_spin_moment_μB_per_formula_unit": 2.9}, "without_it_on_the_same_k_points": {"sizes_of_spin_moments_μB": {"U": 2.53}, "net_spin_moment_μB_per_formula_unit": 3.0}, "list_of_orders": [{"order": "parallel spins", "energy_meV_per_magnetic_atom": 0}, {"order": "spins opposed in half of the U–U pairs at 5.24 Å and half at 6.71 Å", "energy_meV_per_magnetic_atom": 0.0}, {"order": "spins opposed in all of the U–U pairs at 5.24 Å and half at 6.71 Å", "energy_meV_per_magnetic_atom": 0.1}, {"order": "spins opposed in none of the U–U pairs at 5.24 Å and all at 6.71 Å", "energy_meV_per_magnetic_atom": 0.1}]}, "ground_state": {"method": "r²SCAN+U", "program": "dft", "energy_above_hull_meV_per_atom": 35}, "notes_on_the_results": {"notes": ["By their coarse meshes of k-points, the list's energies can be several meV off.", "The lowest orders that were compared lie within 1 meV per magnetic atom of each other, so in this method the crystal would order only below about 10 K, if at all, unless other pairs of spins couple more strongly.", "The magnetic order is undecided, since the lowest states are too close to rank with confidence. One of them has opposed spins and no net moment, and the values are for another.", "This is the lowest state found from five collinear starts. The list's distances and energies, per U, are from rougher runs with fewer k-points, on the structure relaxed from parallel spins. With the full k-points, and relaxed only where that promised a gain, the best other state lies within 0.1 meV per U of it. The gap depends on the order: in r²SCAN+U and on the same k-points, another state, with opposed spins and no net moment, has a gap that is 0.08 eV wider. The list leaves out the state without moments, which lies at +2754.", "The electrons with a U may settle in several states, and this is the lowest that a search found in this cell."]}}